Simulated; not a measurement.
{"formula": "Ti2Ir5Ge", "space_group": "Pbam", "property": "relaxed structure and formation energy", "method": {"name": "r²SCAN", "program": "our DFT code", "known_error": "On alloys and other crystals with few anions or none in our tests, it missed measured formation enthalpies by 0.05 eV per atom and volumes by 1.5% on average. Its competing phases and elements may have used any of our builds. Put on one zero, their energies agreed within 0.13 meV per atom in nine of ten, but about one magnetic run in fifty ended in another state."}, "notes": ["A learned potential took the relaxation's first steps, and DFT finished it. No distortion of lower symmetry was looked for, except any that an order of spins or orbitals brings, so the crystal may be unstable against one.", "The values with spin–orbit coupling rest on a further run, with no atom moved. All the others leave it out. In our tests on six compounds, our DFT code and VASP differed by 0.01 eV per atom on average in the coupling's effect on the formation energy.", "The hull is built from a list of measured and predicted phases of these elements, in the same method. Most of those were relaxed by a learned potential and then loosely by DFT, which in a few left the potential's cell as it was.", "In our tests the cohesive energies of 22 transition metals missed by 0.4 eV per atom on average, and a compound carries its elements' errors in proportion.", "The states at the Fermi level are averaged over about 0.1 eV.", "A label such as Ir1 counts that element's sites, in the structure's order.", "The formation energy is relative to ω-Ti (lower in r²SCAN than its usual form), fcc Ir and diamond Ge.", "Our list of phases has no other structure of this formula, so none was compared."], "values": {"formation_energy_eV_per_atom": -0.794, "energy_above_hull_meV_per_atom": 0, "cohesive_energy_eV_per_atom": 6.9, "band_gap_eV": 0.0, "states_at_fermi_level_per_eV_per_atom": 0.36, "unenhanced_sommerfeld_coefficient_mJ_per_K2_per_mol_of_atoms": 0.85, "density_g_per_cm3": 16.38, "volume_Å3_per_atom": 14.31, "magnetic_order": "none", "formation_energy_with_spin_orbit_eV_per_atom": -0.774, "band_gap_with_spin_orbit_eV": 0.0, "states_at_fermi_level_with_spin_orbit_per_eV_per_atom": 0.38, "dimensions_of_bonding": 3, "is_polar": false, "nearest_neighbours_Å": {"Ir–Ge": 2.55, "Ti–Ir": 2.65}, "neighbours": {"Ti": "10 Ir at 2.65 to 2.78 Å and 2 Ge at 2.99 Å [cuboctahedron]", "Ir1": "4 Ti at 2.67 Å, 6 Ir (2 at 2.70 and 4 at 2.83 Å) and 2 Ge at 2.71 Å [cuboctahedron]", "Ir2": "2 Ge at 2.55 Å, 4 Ti at 2.66 to 2.78 Å and 6 Ir (2 at 2.80, 2 at 2.81 and 2 at 2.83 Å)", "Ir3": "4 Ti (2 at 2.65 and 2 at 2.69 Å), 1 Ge at 2.69 Å and 7 Ir at 2.70 to 2.81 Å [cuboctahedron]", "Ge": "8 Ir (4 at 2.55, 2 at 2.69 and 2 at 2.71 Å) and 4 Ti at 2.99 Å [cuboctahedron]"}, "shortest_distances_of_other_pairs_Å": {"Ti–Ti": 3.61, "Ge–Ge": 3.93}, "lowest_mixture_of_other_formulas": [{"formula": "TiIr3", "space_group": "Pm-3m", "share_of_atoms": 0.679, "formation_energy_eV_per_atom": -0.782, "structure_is_from": "the Materials Project"}, {"formula": "TiIrGe", "space_group": "Pnma", "share_of_atoms": 0.241, "formation_energy_eV_per_atom": -0.776, "structure_is_from": "the Materials Project"}, {"formula": "Ir4Ge5", "space_group": "P-4c2", "share_of_atoms": 0.08, "formation_energy_eV_per_atom": -0.355, "structure_is_from": "the Materials Project"}], "energy_above_that_mixture_meV_per_atom": -47}, "structure": {"cell": {"a": 5.427, "b": 10.73, "c": 3.932}, "sites": [["Ti", "4g", 0.1888, 0.1393, 0], ["Ir", "2b", 0, 0, 0.5], ["Ir", "4g", 0.1988, 0.3872, 0], ["Ir", "4h", 0.0527, 0.7496, 0.5], ["Ge", "2d", 0, 0.5, 0.5]], "relaxed_in": "r²SCAN", "before_relaxation": {"source": "a calculated one from the Alexandria database", "space_group": "Pbam", "cell": {"a": 5.471, "b": 10.809, "c": 3.961}, "sites": [["Ti", "4g", 0.1889, 0.1395, 0], ["Ir", "2b", 0, 0, 0.5], ["Ir", "4g", 0.2007, 0.3868, 0], ["Ir", "4h", 0.0522, 0.7496, 0.5], ["Ge", "2d", 0, 0.5, 0.5]]}}, "notes_on_the_results": {"notes": ["The relaxed crystal is itself among the listed phases, one from Alexandria.", "No lower state came from starting with parallel spins."]}, "run_times": {"relaxation_and_ground_state": ["The learned potential PET-MAD, first guess at the structure, which DFT may not use (16 atoms): 13 s on 4 vCPUs (AMD EPYC).", "Our DFT code, r²SCAN single point, 2 runs (16 atoms): 14 s (48 k-points, spin-polarised) and 18 s (140 k-points, light settings) on 4 vCPUs (AMD EPYC).", "Our DFT code, r²SCAN single point, 3 runs (16 atoms): from 9 s (140 k-points, spin-polarised, light settings) to 13 s (420 k-points) on 16 vCPUs (AMD EPYC), summing to 32 s.", "Our DFT code, r²SCAN relaxation (16 atoms, 180 k-points, 6 steps): 18 s on 16 vCPUs (AMD EPYC).", "Our DFT code, r²SCAN single point with band energies (16 atoms, 192 k-points, bands at 195 k-points): 24 s on 16 vCPUs (AMD EPYC).", "Our DFT code, r²SCAN single point with density of states (16 atoms, 108 k-points, 864-point k-mesh for the density of states): 14 s on 16 vCPUs (AMD EPYC).", "Our DFT code, r²SCAN+SOC single point with density of states (16 atoms, 108 k-points, 864-point k-mesh for the density of states): 55 s on 16 vCPUs (Intel Xeon).", "Together these used 41 vCPU-minutes."]}}